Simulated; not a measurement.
{"film": "amorphous InGaZnO₄ of low density (4.75 g/cm³)", "defect": "an oxygen vacancy", "method": "Plane-wave PAW DFT in VASP 6.6.1, with the potentials In_d, Ga_d_GW, Zn, O and H, at 450 eV, in a periodic amorphous cell of about 72 metal atoms, made self-consistent at the one k-point (¼, ¼, ¼). Each run begins with a rough one in PBEsol, which in a charged cell gives a BRMIX warning, as it starts from neutral atoms. Every run is a single point at a structure that r²SCAN relaxed in our DFT code, in a cell that a learned potential had quenched. A defect's structure is a minimum from a search about one site. It needn't be the lowest there, nor its charge the stable one. The cell has one defect for about 100 O, and a uniform background cancels any charge. Its O are matched to the perfect film's by the least movement, which also names any vacant site, and a distance from the defect is from the nearest of that site and its H. The O K edge is the absorption of X-rays by one O's 1s electron, in the dipole approximation, as the mean of three polarisations. The cell is made self-consistent, without spin, with a whole 1s electron or half of one taken from that O and from the cell, in the meta-GGA r²SCAN or LAK. With that density held, the empty levels are found at four special k-points. A line's energy is its level, plus the cost in total energy of the whole hole in the same functional, plus one constant for each method, which puts crystalline ZnO's highest peak at 537.6 eV, the median of seven published spectra, which span 1.1 eV. Lines are Gaussians, 1 eV wide at half height, and there are no vibrations or excitations of a second electron. Everything is for 528 to 548 eV. The edge is where the cross-section first reaches 0.25 Mb, the mean energy is weighted by it, and a peak is a maximum that stands out by 3% of the highest. An initial-state shift is the depth of r²SCAN's 1s level with no hole, less the mean in the perfect cell. For that, the levels of the half of the atoms that lie furthest from the defect are aligned with the perfect cell's. The O is the hydroxyl's, or at a vacancy the one within 4 Å whose level the vacancy changes most, up or down. It's compared with the O at the same site of the perfect film. A film's spectrum would be the mean over all its O. In, Ga and Zn count as bonded to O within 2.65, 2.35 and 2.5 Å, and to H within 2.45, 2.2 and 2.25, and H to O within 1.3.", "film's_making": "The film is modelled by 8 cubic, periodic and stoichiometric cells of 168 atoms, with no surface and no hydrogen of their own. A learned potential cooled each from a melt, at 10 K/ps from 1,900 to 700 K, in a swollen box that it then released, which left it less dense, with wider voids. r²SCAN relaxed the cells to zero pressure, though a cube keeps a shear stress of about 1 GPa, and aged them: it put a vacancy (neutral, and +2) or a proton at each O, or a hydride beside each metal atom, relaxed, undid that and relaxed again, and kept any form that was over 0.04 eV lower with no O–O or metal–metal bond. A wider search can still find lower ones. A sputtered or ALD film isn't made so, and its structure may differ.", "known_errors": "At three sites in r²SCAN with a whole hole, a 3×3×3 mesh in place of the four k-points changed the cross-section by 1% on average, and moved the edge and peaks by at most 0.1 eV, though a faint peak can come or go. No larger cell was tried, and no second code has repeated a spectrum.", "lab_check": "Six measured peaks of crystalline β-Ga₂O₃, In₂O₃ and Mg(OH)₂ were compared with our nearest ones. On the scale that we had fixed beforehand, from the highest peaks of ZnO and MgO, r²SCAN's with a whole hole were 1.0 eV off on average, or 30% of the peaks' spacing, which misses our bar of 15%. That matched different peaks of MgO, so after seeing the spectra we set the scale here on ZnO alone. On it the miss is 0.5 eV (15%) with a whole hole in either functional, which is no fresh test. Half a hole does as well on the oxides, but gives no separate first peak in the hydroxide. The heights weren't checked, and we found no measured spectrum of a film like these or of a defect.", "series": "O K edges: oxygen vacancies in amorphous InGaZnO₄ of low density (4.75 g/cm³)", "cell": {"name": "cell 2, site 110", "atoms_with_no_defect": "In24 Ga24 Zn24 O96", "side_Å": 13.91, "film's_density_g/cm³": 4.75}, "charge": "0", "metals_about_the_vacant_site_in_the_perfect_film": "In2Ga", "atoms_within_4_Å_of_the_defect_or_described_below,_by_their_numbers_in_this_cell,_xyz_in_Å": "the vacant site: 0.00 0.00 0.00; Ga 40: 0.41 0.19 1.82; In 15: 1.88 0.06 -0.35; O 161: 0.38 -0.55 -2.31; In 14: -1.60 -0.06 -1.82; O 86: -2.11 1.31 -0.32; O 72: 0.51 -1.65 1.99; O 108: 2.05 -2.07 -0.83; O 102: -1.08 0.60 2.88; Zn 53: -1.19 2.87 -0.96; O 148: 2.30 1.57 -1.80; O 123: -2.72 -1.80 -0.99; Zn 70: 1.41 -2.97 0.89; Ga 43: 0.97 -2.33 -2.32; O 89: -0.97 1.81 -2.85; O 130: 1.63 0.82 3.02; In 11: 1.12 1.16 -3.49; O 78: 3.93 -0.28 0.24", "about_this_form": ["This form is a minimum in r²SCAN, but not in HSE06. Relaxing it in HSE06 in our DFT code led to another structure, with a move of 0.6 Å and a formation energy about 0.1 eV lower. All values here, HSE06's included, are at r²SCAN's structure."], "O": "atom 161", "is": "the most changed O within 4 Å", "neighbours_(and_how_many_O_each_metal_has)": "Ga at 1.87 Å (4 O), In at 2.09 Å (5 O), In at 2.21 Å (5 O), In at 2.54 Å (4 O)", "from_the_defect_Å": 2.4, "in_the_perfect_film": "Ga at 1.82 Å (4 O), In at 2.10 Å (5 O), In at 2.13 Å (6 O)", "moved_from_there_Å": 0.39, "initial-state_shift_in_r²SCAN_eV": 0.72, "of_which_the_change_from_the_perfect_film_eV": 0.9, "absorption_in_the_perfect_film": {"cross-section_in_Mb_at_every_0.5_eV_from_528_eV": {"r²SCAN, whole hole": "0.00 0.00 0.00 0.00 0.00 0.01 0.05 0.14 0.28 0.45 0.62 0.75 0.79 0.80 0.81 0.85 0.84 0.80 0.80 0.83 0.89 0.84 0.77 0.68 0.56 0.46 0.42 0.42 0.43 0.40 0.37 0.36 0.36 0.35 0.35 0.36 0.38 0.37 0.35 0.35 0.37", "r²SCAN, half a hole": "0.00 0.00 0.00 0.00 0.01 0.04 0.10 0.18 0.28 0.40 0.53 0.62 0.71 0.75 0.78 0.85 0.87 0.88 0.90 0.97 1.05 1.08 1.04 0.92 0.76 0.65 0.60 0.61 0.56 0.49 0.46 0.45 0.43 0.41 0.42 0.43 0.42 0.41 0.40 0.41 0.45", "LAK, whole hole": "0.00 0.00 0.00 0.00 0.00 0.01 0.06 0.16 0.29 0.43 0.60 0.74 0.80 0.83 0.85 0.81 0.76 0.76 0.76 0.81 0.85 0.79 0.72 0.64 0.53 0.44 0.41 0.42 0.44 0.41 0.37 0.35 0.35 0.34 0.34 0.36 0.36 0.35 0.34 0.34 0.38"}, "peaks_in_eV_(and_Mb)": {"r²SCAN, whole hole": "535.7 (0.86), 538.0 (0.89), 546.0 (0.38)", "r²SCAN, half a hole": "538.5 (1.08)", "LAK, whole hole": "534.9 (0.85), 537.9 (0.85), 541.9 (0.44)"}, "edge_eV": {"r²SCAN, whole hole": 531.91, "r²SCAN, half a hole": 531.86, "LAK, whole hole": 531.86}, "mean_energy_eV": {"r²SCAN, whole hole": 538.67, "r²SCAN, half a hole": 539.02, "LAK, whole hole": 538.63}}, "absorption_with_the_defect": {"cross-section_in_Mb_at_every_0.5_eV_from_528_eV": {"r²SCAN, whole hole": "0.00 0.00 0.00 0.00 0.00 0.00 0.03 0.13 0.35 0.52 0.65 0.83 0.94 0.95 0.97 1.04 0.93 0.73 0.60 0.62 0.70 0.69 0.61 0.53 0.48 0.50 0.52 0.50 0.43 0.39 0.38 0.37 0.38 0.37 0.34 0.35 0.34 0.32 0.31 0.29 0.29", "r²SCAN, half a hole": "0.00 0.00 0.00 0.00 0.00 0.01 0.06 0.20 0.37 0.49 0.63 0.78 0.86 0.90 1.00 1.14 1.12 0.89 0.76 0.82 0.89 0.87 0.79 0.68 0.62 0.65 0.68 0.64 0.56 0.50 0.47 0.46 0.45 0.43 0.42 0.40 0.38 0.35 0.33 0.31 0.34", "LAK, whole hole": "0.00 0.00 0.00 0.00 0.00 0.00 0.04 0.17 0.38 0.52 0.66 0.85 0.92 0.90 0.99 1.04 0.84 0.63 0.57 0.62 0.67 0.63 0.57 0.51 0.47 0.48 0.50 0.47 0.43 0.40 0.38 0.38 0.38 0.36 0.34 0.34 0.33 0.31 0.29 0.28 0.29"}, "peaks_in_eV_(and_Mb)": {"r²SCAN, whole hole": "535.5 (1.04), 538.2 (0.71), 541.0 (0.52)", "r²SCAN, half a hole": "535.7 (1.16), 538.0 (0.89), 540.9 (0.68)", "LAK, whole hole": "535.3 (1.05), 538.0 (0.67)"}, "edge_eV": {"r²SCAN, whole hole": 531.79, "r²SCAN, half a hole": 531.63, "LAK, whole hole": 531.7}, "mean_energy_eV": {"r²SCAN, whole hole": 538.41, "r²SCAN, half a hole": 538.63, "LAK, whole hole": 538.36}}, "change_from_the_perfect_film_eV": {"edge": {"r²SCAN, whole hole": -0.11, "r²SCAN, half a hole": -0.23, "LAK, whole hole": -0.17}, "mean energy": {"r²SCAN, whole hole": -0.26, "r²SCAN, half a hole": -0.38, "LAK, whole hole": -0.27}}, "run_times": ["r²SCAN ground state, with core levels and field gradients, in VASP, 2 runs (167 to 168 atoms): 542 s each on 16 vCPUs (AMD EPYC, Intel Xeon).", "r²SCAN single point with a core hole, and its absorption at that density, in VASP, 2 runs (167 to 168 atoms): 2,065 to 3,738 s each on 16 vCPUs (AMD EPYC, Intel Xeon).", "r²SCAN single point with half a core hole, and its absorption at that density, in VASP, 2 runs (167 to 168 atoms): 3,061 to 4,024 s each on 16 vCPUs (AMD EPYC).", "LAK single point with a core hole, and its absorption at that density, in VASP, 2 runs (167 to 168 atoms): 3,550 to 4,152 s each on 16 vCPUs (AMD EPYC, Intel Xeon).", "LAK ground state, with core levels and field gradients, in VASP, 2 runs (167 to 168 atoms): 690 to 1,284 s each on 16 vCPUs (AMD EPYC, Intel Xeon)."]}